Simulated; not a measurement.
{"formula": "Sr2TaN3", "space_group": "C2/c", "property": "point defect", "of": {"defect": "interstitial Sr"}, "method": {"name": "r²SCAN supercell at one k-point, searched from several starting structures in PBEsol, relaxed in VASP, given its energies by single points in our DFT code, corrected for its size, and set against HSE06's band edges", "program": "VASP 6.6.1 for the supercells' structures, with our DFT code for their energies, our DFT code for the band edges and the permittivity, and pydefect 0.10.1 for the correction", "known_error": "This sort of defect wasn't checked systematically, but donors' levels deeper than 0.1 eV were 0.4 eV from measured ones on average, and anion vacancies' 0.6 eV; formation energies were 0.5 eV off for Schottky and Frenkel pairs, nearly all in halides, and a like calculation of neutral oxygen vacancies was 0.8 eV off. All those tests but the oxygen vacancies' had VASP's energies for the supercells, and not our DFT code's. The cells weren't relaxed again in our DFT code, which would usually change the energies only slightly. A capture's relaxation and emission peak are more sensitive to that."}, "notes": ["Charges from +2 to 0 were calculated, in a supercell of 72 atoms whose images lie 10.6 Å apart. There, at one mean-value k-point, away from Γ, VASP relaxed seven defect structures with PBEsol, and then, with r²SCAN, the best at each charge that the defect held. A relaxation stops, often at its first step in the second functional, once it is predicted to gain under 4 meV more in the first or 8 meV in the second, and that gain is counted. One that runs out of steps may have up to 50 meV left. The size correction (after Kumagai and Oba) uses a static permittivity of 12.4 to 15.8 by axis.", "Only its likeliest places were calculated, so a lower one may have been missed. Only the nearest neighbours are listed, so longer bonds may be left out. HSE06 often makes so wide a gap too narrow, by a few tenths of an eV or, in the widest, by over 2 eV, so levels may lie further from one edge or both than is given, and one just inside the true gap may be missed. The edges' error also passes into the formation energies of charged states, and of those with a shallow or localised carrier.", "The remaining notes are on the crystal's structure and ground state.", "The gap in r²SCAN is typically 20 to 30% too narrow, by our tests."], "caution": "Some of these results are doubtful; see the notes after them.", "structure": {"cell": {"a": 6.014, "b": 11.276, "c": 12.593, "beta": 92.23}, "sites": [["Sr", "8f", 0.2309, 0.116, 0.4234], ["Sr", "8f", 0.2445, 0.2013, 0.8594], ["Ta", "8f", 0.2347, 0.4982, 0.3364], ["N", "4e", 0, 0.5822, 0.25], ["N", "4e", 0, 0.9999, 0.25], ["N", "8f", 0.1714, 0.3373, 0.3745], ["N", "8f", 0.2117, 0.0934, 0.0411]], "relaxed_in": "r²SCAN", "starting_structure": "a measured one from the Crystallography Open Database"}, "values": {"host_band_gap_eV": 3.51, "stable_charges": [2, 1, 0], "further_charges_may_be_stable": true, "transition_levels": [{"charges": "+2/+1", "above_valence_band_eV": 2.43, "below_conduction_band_eV": 1.08}, {"charges": "+1/0", "above_valence_band_eV": 2.74, "below_conduction_band_eV": 0.77}], "formation_energy_with_fermi_level_at_valence_band_top_eV": {"+2": -1.68, "+1": 0.75, "0": 3.49}, "formation_energy_with_fermi_level_in_mid_gap_eV": 1.83, "growth_for_these_energies": {"favours_the_defect": "most", "chemical_potentials_from_elements_at_0_K_eV": {"Sr": 0.0}, "in_equilibrium_with": ["elemental Sr"]}, "opposite_growth": {"chemical_potentials_from_elements_at_0_K_eV": {"Sr": -1.69}, "in_equilibrium_with": ["N₂ gas at 1000 K and 1 bar", "solid SrTa₂N₄ from Alexandria"], "adds_to_formation_energy_eV": 1.69}, "unpaired_electrons": {"+2": 0, "+1": 1, "0": 0}, "capture_of_a_carrier": {"charge_before": 1, "captures": "hole", "zero_phonon_line_eV": 2.43, "relaxation_energy_eV": 0.87, "mean_phonon_energy_meV": 45, "huang_rhys_factor": null, "classical_barrier_to_nonradiative_capture_eV": null, "emission_peak_if_radiative_eV": 1.56, "emission_width_at_300_K_eV": 0.55}}, "ground_state": {"method": "r²SCAN", "program": "our DFT code", "energy_above_hull_meV_per_atom": 0, "magnetic_order": "none"}, "notes_on_the_results": {"notes": ["Aligned by the mean electrostatic potential, HSE06's valence-band top lies 0.46 eV below r²SCAN's, and its conduction-band bottom 0.17 eV above r²SCAN's, whose gap is 2.88 eV with the supercell's settings. These values leave out spin–orbit coupling, which hardly changes the ground state's gap. Unless it is said below, a deep level stays put while those edges move, so its depth changes by that edge's shift.", "The formation energies and levels are from single points in our DFT code with r²SCAN, at the same k-point, on the structures that VASP relaxed: the perfect cell's and the defect's at charges of +2, +1 and 0. The elements' energies are our DFT code's too, as the chemical potentials are. The structures, the spins, the orbitals that decide which states count and the relaxation that follows a capture are VASP's. So are r²SCAN's own gap and band edges above.", "At a charge of +2, it has 3 N at 2.37 to 2.62 Å, and 2 Sr atoms have moved 0.8 Å away from it. At a charge of +1, with one unpaired electron and 57% of the atoms' spin on one Ta, two Sr and one N, it has 4 N at 2.35 to 2.82 Å, and one Sr atom has moved 1.0 Å away from it. At a charge of 0, it has 4 N at 2.34 to 2.82 Å, and one Sr atom has moved 1.0 Å away from it.", "At a charge of +1 the defect can capture a hole from the valence-band top, which frees 2.43 eV. The atoms then move, by 8.3 amu^½ Å in mass-weighted distance, and give 0.87 eV to phonons, so the emission peaks at 1.56 eV. Of that relaxation, 0.18 eV is the correction for the cell's size, mostly for the ions' polarisation beyond it. The motion and its forces are only those within the cell. By the forces that set off that motion, the phonons' mean energy is 45 meV. That makes the band 0.46 eV wide at half its height in the cold, and 0.55 eV at 300 K. The classical barrier to capture and the Huang–Rhys factor are too sensitive to the small forces that were left on the initial structure to be given. Any error in HSE06's gap passes into these energies. Stiff modes rule the phonons' mean energy, and far softer ones the atoms' motion, so a Huang–Rhys factor made from that energy couldn't be trusted. In our tests in GaN, this method's emission peaks were 0.15 to 0.9 eV too low.", "No run was made at a negative charge, since the search stops where PBEsol shows no level of the defect's own for more electrons, so such a state isn't ruled out.", "N₂ is taken as no richer than at 1000 K and 1 bar, and all else is at 0 K. With the Fermi level less than 0.84 eV above the valence-band top its energy is below zero, so it would form until it had pushed the Fermi level back.", "The remaining notes are on the crystal's structure and ground state.", "An estimate puts this formula's other structure higher. It rests on a stored DFT result in our DFT code's r²SCAN+rVV10, shifted by a fit to the scale of our DFT code's r²SCAN. Only the shift depends on a structure that a learned potential relaxed."]}, "run_times": {"this_property": ["Our DFT code, r²SCAN single point, 5 runs: from 11 s (72 atoms, 1 k-point) to 56 s (73 atoms, 1 k-point, spin-polarised, charged cell) on 4 vCPUs, summing to 2.4 min.", "Our DFT code, HSE06 single point with band energies (24 atoms, 24 k-points, bands at 6 k-points): 3.8 min on 16 vCPUs (AMD EPYC).", "Our DFT code, r²SCAN single point with band energies (24 atoms, 50 k-points, bands at 4 k-points): 10 s on 16 vCPUs (AMD EPYC).", "Our DFT code, r²SCAN DFPT Γ-point phonons, permittivity and Born charges with their ground state (24 atoms, 40 k-points, further k-points of its own for the field's response): 67 s on 16 vCPUs (AMD EPYC).", "pydefect, finite-size charge corrections, 9 runs: 2 to 4 s each on 4 vCPUs, summing to 23 s.", "Its runs, timed or not, include those on the perfect crystal, and any on an element, but not those behind its hull of competing phases."]}}